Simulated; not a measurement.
{"formula": "GdPtP", "space_group": "P-6m2", "property": "vacancy", "of": {"defect": "P vacancy", "charge": 0}, "method": {"name": "r²SCAN supercell, relaxed in a fixed cell", "program": "dft", "known_error": "In 25 pure metals the vacancy's energy was 0.3 eV from the measured one on average and up to 1.1 eV off; no alloy or metallic compound was checked, and of magnetic compounds only two oxides, whose O vacancies were 0.3 and 0.9 eV too high."}, "notes": ["It is in a ferromagnetic supercell of 48 atoms that repeats every 10.7 Å.", "In the compound the chemical potential of P is at most its element's, and wherever it is lower, the vacancy costs less by as much.", "The values leave out spin–orbit coupling.", "The remaining notes are on the crystal's structure and ground state.", "r²SCAN can choose the wrong magnetic order in a metal."], "values": {"formation_energy_with_its_atom_put_in_its_element_eV": 3.48, "the_same_with_no_atom_moved_eV": 3.63, "element_as": "black P (space group Cmce; measured enthalpies usually start from red P or else from white P, which lies higher)", "change_of_net_moment_muB": -0.3}, "structure": {"cell": {"a": 4.125, "c": 3.955}, "sites": [["Gd", "1a", 0, 0, 0], ["Pt", "1d", "1/3", "2/3", 0.5], ["P", "1f", "2/3", "1/3", 0.5]], "relaxed_in": "r²SCAN", "starting_structure": "a calculated one from the Materials Project"}, "ground_state": {"method": "r²SCAN", "program": "dft", "energy_above_hull_meV_per_atom": 0, "magnetic_order": "ferromagnetic"}, "notes_on_the_results": {"notes": ["Relaxing moves the nearest atoms: 3 Pt by 0.12 Å inwards.", "A learned potential (PET-OMat) gave DFT its first guess, and found no other low minimum by pushing the atoms around this vacancy."]}, "run_times": {"this_property": ["The learned potential PET-OMat, relaxations of a supercell with a vacancy (47 atoms, 1 defect position): 29 s on 16 vCPUs (AMD EPYC).", "r²SCAN relaxation in a fixed cell, 2 runs (16 k-points, spin-polarised): 77 s (47 atoms, 5 steps) and 94 s (48 atoms, 4 steps) on 16 vCPUs (AMD EPYC).", "r²SCAN single point, 2 runs (3 atoms, spin-polarised): 11 s (256 k-points) and 45 s (3,072 k-points) on 4 vCPUs (AMD EPYC).", "r²SCAN single point, 2 runs (47 atoms, spin-polarised): 44 s (16 k-points) and 4.5 min (192 k-points) on 16 vCPUs.", "Together these used 2.4 vCPU-hours.", "Its runs, timed or not, include those on the perfect crystal, but not any shared ones behind its element's energy."]}}